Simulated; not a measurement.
{"formula": "EuS", "space_group": "Fm-3m", "property": "relaxed structure and ground state", "method": {"name": "BEEF-vdW", "program": "VASP 6.6.1", "in_general": "The crystal is relaxed with density functional theory in VASP, a plane-wave PAW code, using BEEF-vdW, a nonlocal van der Waals functional that was trained on molecules, solids and surfaces, with spin. DFT starts from a learned potential's guess (PET-MAD or PET-OMat) where that lies near the starting structure, and from the starting structure too where the guess goes far. A few collinear magnetic orders are tried wherever a moment survives, and the relaxation keeps the starting symmetry unless such an order lowers it. All this is at 0 K, for perfectly ordered crystals, without zero-point energy, spin–orbit coupling or a Hubbard U. VASP gives the energies, forces and stresses, and our own optimiser moves the atoms and the cell, with the stress corrected for the finite cutoff.", "caveats": ["The ground state's runs didn't search the filling of the open d or f shell, so a state of lower energy, perhaps with a gap, may have been missed."]}, "notes": ["Eu's 4f electrons are in the valence. Functionals often place such levels poorly, and we haven't tested BEEF-vdW on them."], "values": {"volume_Å3_per_atom": 26.3, "density_g_per_cm3": 5.81, "formation_energy_eV_per_atom": -2.202, "band_gap_eV": 0.0, "magnetic_order": "ferromagnetic", "net_spin_moment_μB_per_formula_unit": 7.0, "largest_atomic_spin_moment_μB": 6.81}, "structure": {"cell": {"a": 5.947}, "sites": [["Eu", "4a", 0, 0, 0], ["S", "4b", 0.5, 0.5, 0.5]], "relaxed_in": "BEEF-vdW", "starting_structure": "a measured one from the Crystallography Open Database", "before_relaxation": {"space_group": "Fm-3m", "cell": {"a": 5.969}, "sites": [["Eu", "4a", 0, 0, 0], ["S", "4b", 0.5, 0.5, 0.5]]}}, "measured": ["Measured at an unlisted temperature: a = 5.969 Å (Nowacki, Zeitschrift für Kristallographie, 1938; COD 8104348). Cells that old were often given in kX units, and so may be 0.2% too short. The relaxed volume is 1.1% smaller."], "notes_on_the_results": {"notes": ["Relaxed EuS: space group Fm-3m, 2 atoms in the primitive cell, 26.30 Å³ per atom, 5.81 g/cm³", "Neighbours: Eu has 6 S at 2.97 Å [EuS₆ octahedron]. S has 6 Eu at 2.97 Å.", "Formation energy: −2.202 eV per atom, from distorted bcc Eu (space group Cmme, antiferromagnetic in BEEF-vdW) and orthorhombic S₈ (space group Fddd).", "Magnetism: ferromagnetic, with a net moment of 7.00 μB per formula unit (μ₀M = 1.551 T). The pairs that S bridges at over 140° are Eu–S–Eu at 5.95 Å (180°). The moments within atomic spheres, whose radii are about 0.4 of each atom's shortest bond and so grow with it, are Eu 6.81, S −0.07 μB.", "This is the lowest state found from five collinear starts. On the structure relaxed from parallel spins, rougher runs with fewer k-points give the states these energies in meV per Eu, by the share of Eu–Eu pairs that are opposed: parallel, 0; 1/4 at 4.21 Å and half at 5.95 Å, +16.4; 2/3 at 4.21 Å and none at 5.95 Å, +26; half at 4.21 Å and all at 5.95 Å, +28. With each relaxed and with the full k-points, the best other state of short period lies 25 meV per Eu higher. An order that turns over less often, as with two layers up and two down, or unevenly, as with one spin in four, lies closer to parallel spins, at +15.9 meV per Eu with the full k-points, but isn't counted as the best other state. The list leaves out further states, from +30 up.", "Band gap (BEEF-vdW): none, as the valence and conduction bands overlap, by at least 0.15 eV. The density of states at the Fermi level, averaged over about 0.1 eV, is 0.26 per eV per atom. Its spin polarisation is 100%, in favour of the majority spin. It is a half-metal: the minority spin has a gap of 2.71 eV, with the Fermi level 2.57 eV above the gap's lower edge."]}, "run_times": {"this_calculation": ["VASP, BEEF-vdW single point, 8 runs (spin-polarised): from 20 s (2 atoms, 5×5×5 k-mesh, light settings) to 14 min (8 atoms, 1,024 k-points) on 16 vCPUs, summing to 27 min.", "The learned potential PET-OMat, finite-difference Hessian to precondition DFT's relaxation, 3 runs: from 5 s (2 atoms) to 8 s (4 atoms) on 4 vCPUs (AMD EPYC), summing to 21 s.", "VASP, BEEF-vdW relaxation, 4 runs (spin-polarised, 3 steps): from 78 s (2 atoms, 1,024 k-points) to 8.2 min (4 atoms, 972 k-points) on 16 vCPUs (AMD EPYC), summing to 17 min.", "VASP, BEEF-vdW single point with band energies (2 atoms, 16×16×16 k-mesh, bands at 273 k-points, spin-polarised): 2.2 min on 16 vCPUs (AMD EPYC).", "Together these used 12 vCPU-hours."]}}